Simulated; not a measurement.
{"formula": "La2Ni4Ge3P", "space_group": "P-4m2", "property": "orbital make-up of the electronic states", "method": {"name": "r²SCAN, with Löwdin's projections of the states", "program": "our DFT code", "known_error": "In our tests on 61 crystals, our DFT code and VASP agreed within 0.05 eV on a centre and 1 point on a share nine times in ten, but another choice of orbitals often changes a share by 10 to 60% of itself, and typically moves a centre by 0.1 eV, or by 0.3 for an early metal's d and 0.7 for a metal's p."}, "notes": ["Our DFT code projects the states on free atoms' orbitals, made orthogonal by Löwdin's method, and our own script averages over energy, so counts and shares are approximate.", "A shell's centre is the mean energy of the middle 80% of its filled states, over all its element's atoms, and its marks are the means around their 10% and 90% points. Its count includes its share of the bonds, so a formally empty shell has one too.", "Energies are from the Fermi level, and states are counted down to −12 eV, or −17 for La 5d, Ge 4s, Ge 4p and P 3p. A shell may have gaps between its marks, so its centre is a mean and needn't be a level. Weight in a distant band can pull a mark far out, and the centre too.", "Densities of states are of both spins, and are converged to about 5%, except beside narrow peaks and in dips. Those at the Fermi level are averaged over about 0.1 eV, so beside a steep edge they take in its tail.", "The rest of the states lies in shells that aren't named, such as most elements' outer s, or in no orbital, as between the atoms. Most metals' empty p shells aren't projected on, so their neighbours' counts and shares take in part of that weight.", "The d shell of La is wide enough to take in part of the neighbours' states, so its weight in the filled states and at the Fermi level can be too high.", "The f shell of La is empty in the free atom, so its count is mixed in from other states, and its weight in the filled states and at the Fermi level depends much on the projection."], "caution": "The crystal's structure or ground state is in some doubt; see the notes after the results.", "values": {"filled_shells": {"La 5d": {"electrons_per_atom": 2.3, "centre_eV": -2.97, "lower_mark_eV": -8.8, "upper_mark_eV": -0.3}, "La 4f": {"electrons_per_atom": 0.2, "centre_eV": -1.96, "lower_mark_eV": -5.5, "upper_mark_eV": -0.3}, "Ni 3d": {"electrons_per_atom": 8.8, "centre_eV": -2.06, "lower_mark_eV": -3.5, "upper_mark_eV": -0.9}, "Ge 4s": {"electrons_per_atom": 1.4, "centre_eV": -8.89, "lower_mark_eV": -10.2, "upper_mark_eV": -4.8}, "Ge 4p": {"electrons_per_atom": 3.0, "centre_eV": -3.13, "lower_mark_eV": -6.7, "upper_mark_eV": -0.7}, "P 3p": {"electrons_per_atom": 3.6, "centre_eV": -4.25, "lower_mark_eV": -7.4, "upper_mark_eV": -1.3}}, "states_at_the_fermi_level_per_eV_per_atom": 0.6, "mean_states_per_eV_per_atom_in_ranges_from_the_fermi_level": {"−1.5 to 0 eV": 0.87, "−0.3 to 0 eV": 0.71, "0 to 0.3 eV": 0.55, "0 to 1.5 eV": 0.39}, "shares_at_the_fermi_level_percent": {"Ni 3d": 42, "La 5d": 22, "Ge 4p": 20, "P 3p": 4, "La 4f": 3, "Ge 4s": 2, "the rest": 7}, "states_at_the_fermi_level_per_eV_per_atom_of_its_element": {"La 5d": 0.67, "La 4f": 0.09, "Ni 3d": 0.62, "Ge 4s": 0.045, "Ge 4p": 0.4, "P 3p": 0.23}}, "structure": {"cell": {"a": 4.187, "c": 9.543}, "sites": [["La", "2g", 0, 0.5, 0.2535], ["Ni", "1a", 0, 0, 0], ["Ni", "1b", 0.5, 0.5, 0], ["Ni", "2g", 0, 0.5, 0.6105], ["Ge", "1c", 0.5, 0.5, 0.5], ["Ge", "2g", 0, 0.5, 0.8732], ["P", "1d", 0, 0, 0.5]], "relaxed_in": "r²SCAN", "starting_structure": "a calculated one from the Alexandria database"}, "ground_state": {"method": "r²SCAN", "program": "our DFT code", "energy_above_hull_meV_per_atom": 47, "magnetic_order": "none"}, "notes_on_the_results": {"notes": ["Within 1.5 eV of the Fermi level the density of states, per eV and atom and averaged over about 0.1 eV, is highest (1.73) at −1.45 eV. It stays above half of that from −2.38 to −1.07 eV, which reaches beyond those 1.5 eV. Within 1.5 eV of the Fermi level it is lowest (0.27) at +1.10 eV.", "The remaining notes are on the crystal's structure and ground state.", "Another structure of this formula, one from the Materials Project in space group P4mm, lies 30 meV per atom below the crystal."]}, "run_times": {"this_property": ["Our DFT code, r²SCAN single point with density of states (10 atoms, 324 k-points, 1,792-point k-mesh for the density of states): 55 s on 16 vCPUs (Intel Xeon)."]}}